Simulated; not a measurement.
{"formula": "ZnPtO3", "space_group": "R-3", "property": "phonon spectrum", "method": {"name": "harmonic phonons by finite displacements in r²SCAN", "program": "The DFT code for the forces and phonopy 4.13 for the interpolation, with our own scripts for the force constants and sums", "known_error": "In our tests of r²SCAN on insulators without moments, the highest optical frequency at Γ, without any longitudinal shift, was typically 1.3% from the measured one (91 crystals) and the entropy at 298 K 1.2% (62), with nine in ten within about 6 and 4%, but one soft polar mode was 30% too low."}, "notes": ["The force constants are from frozen waves at 4 distinct wavevectors, on a superlattice that is at least 10 Å across.", "The LO–TO splitting is from Born charges and ε∞ found by perturbation theory with r²SCAN.", "The sums over the modes are given whether or not the crystal survives to each temperature, and leave out anharmonicity and thermal expansion.", "An instability between the calculated wavevectors could be missed, as could a weak one to a uniform strain.", "The Debye temperature is that of a Debye spectrum with the same mean frequency, and can lie far from the usual one, which rests on the sound waves.", "The dispersion's lines are in the reciprocal axes of the conventional cell, and run from Γ up to the wave that doubles the primitive cell. A point with * is interpolated, which is least sure for the lowest branches, and can make a real mode imaginary. At ζ = 0 the longitudinal modes have their shift for that direction.", "Wavevectors q are in the reciprocal axes of the conventional cell.", "The values leave out spin–orbit coupling.", "The remaining notes are on the crystal's structure and ground state.", "The gap of an oxide of Zn, Cd, In or tetravalent Sn in r²SCAN is often half the real one."], "values": {"has_imaginary_modes": false, "highest_frequency_cm-1": 669, "optical_frequencies_at_gamma_cm-1": [122, 150, 175, 175, 176, 176, 182, 246, 246, 340, 340, 344, 344, 374, 399, 516, 544, 548, 548, 563, 563, 600, 603, 603, 620, 620, 669], "frequencies_at_zone_boundary_cm-1": {"q = (0, 0, 3/2)": [46, 46, 107, 127, 137, 137, 160, 203, 209, 209, 244, 244, 329, 329, 345, 345, 365, 390, 507, 537, 537, 558, 558, 579, 594, 594, 632, 632, 657, 659], "q = (1/2, 0, 1/2)": [68, 98, 98, 113, 132, 142, 160, 170, 175, 200, 210, 245, 320, 333, 363, 370, 383, 396, 527, 530, 542, 546, 560, 577, 595, 599, 636, 638, 640, 655], "q = (0, 1/2, 1)": [89, 102, 103, 136, 143, 144, 144, 158, 175, 178, 202, 260, 311, 334, 351, 374, 387, 388, 517, 530, 544, 548, 567, 581, 605, 610, 619, 629, 643, 644]}, "dispersion_cm-1": {"(ζ, 0, 0)": {"ζ = 0": [0, 0, 0, 122, 150, 175, 175, 176, 182, 192, 246, 246, 340, 340, 344, 347, 374, 399, 516, 545, 548, 563, 563, 599, 600, 603, 603, 620, 663, 669], "ζ = 3/4*": [59, 80, 107, 109, 139, 147, 163, 179, 186, 191, 238, 246, 323, 328, 358, 364, 373, 385, 519, 530, 547, 555, 566, 577, 590, 605, 618, 634, 651, 657], "ζ = 3/2": [89, 102, 103, 136, 143, 144, 144, 158, 175, 178, 202, 260, 311, 334, 351, 374, 387, 388, 517, 530, 544, 548, 567, 581, 605, 610, 619, 629, 643, 644]}, "(ζ, ζ, 0)": {"ζ = 0": [0, 0, 0, 122, 150, 175, 175, 176, 182, 192, 246, 246, 340, 340, 344, 347, 374, 399, 516, 545, 548, 563, 563, 599, 600, 603, 603, 620, 663, 669], "ζ = 1/3*": [89, 98, 113, 116, 130, 138, 141, 155, 179, 209, 221, 229, 313, 338, 357, 373, 383, 399, 523, 533, 538, 541, 563, 571, 598, 606, 621, 636, 639, 664], "ζ = 1/2": [89, 102, 103, 136, 143, 144, 144, 158, 175, 178, 202, 260, 311, 334, 351, 374, 387, 388, 517, 530, 544, 548, 567, 581, 605, 610, 619, 629, 643, 644]}, "(0, 0, ζ)": {"ζ = 0": [0, 0, 0, 122, 175, 175, 176, 176, 182, 213, 246, 246, 340, 340, 344, 344, 376, 399, 516, 548, 548, 563, 563, 576, 603, 603, 620, 620, 638, 669], "ζ = 3/4*": [31, 31, 81, 115, 150, 150, 174, 199, 199, 209, 245, 245, 334, 334, 344, 344, 371, 395, 512, 544, 544, 560, 560, 577, 591, 591, 631, 631, 644, 668], "ζ = 3/2": [46, 46, 107, 127, 137, 137, 160, 203, 209, 209, 244, 244, 329, 329, 345, 345, 365, 390, 507, 537, 537, 558, 558, 579, 594, 594, 632, 632, 657, 659]}}, "density_of_states": {"bin_width_cm-1": 40, "percent_of_modes": [1, 3, 8, 11, 10, 4, 3, 2, 7, 10, 0, 0, 1, 13, 9, 10, 6]}, "mean_frequency_cm-1": 367, "mean_frequency_by_element_cm-1": {"Zn": 170, "Pt": 202, "O": 488}, "debye_temperature_of_the_mean_frequency_K": 704, "widest_gap_cm-1": 107, "branch_groups": [{"branches": 12, "range_cm-1": [0, 260], "kinetic_energy_percent": {"Zn": 47, "Pt": 42, "O": 11}}, {"branches": 6, "range_cm-1": [311, 400], "kinetic_energy_percent": {"O": 88}}, {"branches": 12, "range_cm-1": [507, 669], "kinetic_energy_percent": {"O": 95}}], "zero_point_energy_meV_per_atom": 68.3, "vibrational_free_energy_meV_per_atom": {"50 K": 68, "100 K": 66, "200 K": 57, "298 K": 41, "600 K": -45, "1000 K": -213}, "vibrational_entropy_J_per_K_mol_atoms": {"50 K": 1.4, "100 K": 5.0, "200 K": 12.7, "298 K": 19.3, "600 K": 34.2, "1000 K": 46.3}, "isochoric_heat_capacity_J_per_K_mol_atoms": {"50 K": 3.1, "100 K": 7.7, "200 K": 14.6, "298 K": 18.7, "600 K": 23.0, "1000 K": 24.2}, "isochoric_specific_heat_at_298_K_J_per_g_K": 0.304, "mean_on_site_force_constant_N_per_m": {"Zn": 135, "Pt": 687, "O": 245}, "rms_displacement_along_one_axis_at_298_K_Å": {"Zn": 0.084, "Pt": 0.06, "O": 0.079}, "rms_displacement_along_one_axis_at_0_K_Å": {"Zn": 0.042, "Pt": 0.025, "O": 0.052}, "rms_displacement_by_axis_at_298_K_Å": {"Zn": {"c": 0.094, "perpendicular to c": 0.078}, "Pt": {"c": 0.067, "perpendicular to c": 0.056}, "O": {"c": 0.085, "perpendicular to c": 0.075}}}, "structure": {"cell": {"a": 5.228, "c": 13.752}, "sites": [["Zn", "6c", 0, 0, 0.1297], ["Pt", "6c", 0, 0, 0.3409], ["O", "18f", 0.0128, 0.3125, 0.2524]], "relaxed_in": "r²SCAN", "starting_structure": "a calculated one from the Alexandria database"}, "ground_state": {"method": "r²SCAN", "program": "dft", "energy_above_hull_meV_per_atom": 40, "magnetic_order": "none"}, "notes_on_the_results": {"notes": ["The optical frequencies at Γ are without the shift of the longitudinal modes, which takes none above the highest.", "The zone's boundary is listed only where a wave doubles the cell. The softest mode there has 72% of its kinetic energy on Pt, 15% on O and 13% on Zn, and moves the atoms mostly perpendicular to c."]}, "run_times": {"this_property": ["r²SCAN single point, 11 runs (10 atoms, 6×6×6 k-mesh): 9 to 22 s each on 4 vCPUs (AMD EPYC), summing to 3.3 min.", "r²SCAN single point, 37 runs (20 atoms, 108 k-points): 9 to 22 s each on 16 vCPUs (AMD EPYC), summing to 8.2 min.", "r²SCAN DFPT permittivity and Born charges with their ground state (10 atoms, 5×5×5 k-mesh, further k-points of its own for the field's response): 14 s on 4 vCPUs (AMD EPYC 9R45).", "phonopy, phonon spectrum and thermal properties from given force constants (10 atoms): 6 s on 4 vCPUs (AMD EPYC).", "phonopy, phonon density of states from given force constants (10 atoms): 4 s on 4 vCPUs (AMD EPYC).", "phonopy, phonon dispersion from given force constants (10 atoms): 2 s on 4 vCPUs (AMD EPYC).", "Together these used 2.4 vCPU-hours."]}}